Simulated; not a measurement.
{"formula": "TiNiSb", "space_group": "F-43m", "property": "relaxed structure and ground state", "method": {"name": "r²SCAN", "program": "VASP 6.6.1", "in_general": "The crystal is relaxed with density functional theory in VASP, a plane-wave PAW code, using r²SCAN, a meta-GGA functional, with spin. DFT starts from a learned potential's guess (PET-MAD or PET-OMat) where that lies near the starting structure, and from the starting structure too where the guess goes far. A few collinear magnetic orders are tried wherever a moment survives, and the relaxation keeps the starting symmetry unless such an order lowers it. All this is at 0 K, for perfectly ordered crystals, without zero-point energy, spin–orbit coupling, a Hubbard U or long-range dispersion forces. VASP gives the energies, forces and stresses, and our own optimiser moves the atoms and the cell, with the stress corrected for the finite cutoff."}, "values": {"volume_Å3_per_atom": 17.29, "density_g_per_cm3": 7.31, "formation_energy_eV_per_atom": -0.553, "cohesive_energy_eV_per_atom": 4.5, "band_gap_eV": 0.0, "magnetic_order": "antiferromagnetic", "net_spin_moment_μB_per_formula_unit": 0.0, "largest_atomic_spin_moment_μB": 0.46}, "structure": {"cell": {"a": 5.92}, "sites": [["Ti", "4a", 0, 0, 0], ["Ni", "4c", 0.25, 0.25, 0.25], ["Sb", "4b", 0.5, 0.5, 0.5]], "relaxed_in": "r²SCAN", "starting_structure": "a measured one from the Crystallography Open Database", "before_relaxation": {"space_group": "F-43m", "cell": {"a": 5.878}, "sites": [["Ti", "4a", 0, 0, 0], ["Ni", "4c", 0.25, 0.25, 0.25], ["Sb", "4b", 0.5, 0.5, 0.5]]}}, "measured": ["Measured at an unlisted temperature: a = 5.878 Å (Acta Physica Polonica, A 44, 147, 1973; COD 1539550). The relaxed volume is 2.2% larger."], "notes_on_the_results": {"notes": ["Relaxed TiNiSb: space group F-43m, 3 atoms in the primitive cell, 17.29 Å³ per atom, 7.31 g/cm³", "Neighbours: Ti has 4 Ni at 2.56 Å and 6 Sb at 2.96 Å. Ni has 4 Ti at 2.56 Å and 4 Sb at 2.56 Å. Sb has 4 Ni at 2.56 Å and 6 Ti at 2.96 Å.", "Formation energy: −0.553 eV per atom, from ω-Ti (space group P6/mmm, lower in r²SCAN than its usual form), ferromagnetic fcc Ni (space group Fm-3m) and rhombohedral Sb (space group R-3m).", "Magnetism: antiferromagnetic, with no net moment. Spins are opposed in half of the Ti–Ti pairs at 4.19 Å and in all at 5.92 Å. The spins form alternating (111) layers, 3.4 Å apart. The moments within atomic spheres, whose radii are about 0.4 of each atom's shortest bond and so grow with it, are Ti ±0.46 μB. DFT often gives a metal weak moments that the real one lacks, so these may not be real.", "This is the lowest state found from seven collinear starts. On the structure relaxed from parallel spins, rougher runs with fewer k-points give the states these energies in meV per Ti, by the share of Ti–Ti pairs that are opposed: this order (half at 4.18 Å), −7.2; no moments, 0; parallel (0.2 μB on Ti), +0.9. With each relaxed and with the full k-points, this state lies 9.4 meV per Ti below the state without moments.", "Band gap (r²SCAN): none, so it is a metal. The density of states at the Fermi level, averaged over about 0.1 eV, is 0.72 per eV per atom."]}, "run_times": {"this_calculation": ["VASP, r²SCAN single point, 9 runs (light settings): from 39 s (3 atoms, 432 k-points) to 96 min (6 atoms, 216 k-points, spin-polarised) on 4 vCPUs (AMD EPYC), summing to 3.0 h.", "VASP, r²SCAN single point (6 atoms, 1,372 k-points, spin-polarised): 1.9 h on 16 vCPUs (Intel Xeon).", "The learned potential PET-OMat, finite-difference Hessian to precondition DFT's relaxation, 6 runs: from 7 s to 13 s (both of those: 3 atoms) on 4 vCPUs (AMD EPYC), summing to 60 s.", "VASP, r²SCAN relaxation, 5 runs (3 atoms, 2 steps): from 3.7 min to 5.4 min (both of those: 7×7×7 k-mesh, spin-polarised) on 4 vCPUs, summing to 23 min.", "VASP, r²SCAN relaxation, 2 runs (2 steps): 1.7 min (3 atoms, 14×14×14 k-mesh) and 2.2 h (6 atoms, 1,372 k-points, spin-polarised) on 16 vCPUs.", "VASP, r²SCAN single point with band energies (6 atoms, 1,372 k-points, bands at 150 k-points, spin-polarised): 18 min on 16 vCPUs (Intel Xeon).", "Together these used 86 vCPU-hours."]}}